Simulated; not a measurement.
{"formula": "Cd2FeNpO6", "space_group": "P-1", "property": "relaxed structure and formation energy", "method": {"name": "r²SCAN+U (U = 2.5 eV on Fe and 1 eV on Np)", "program": "dft", "known_error": "On 18 oxides and halides of Np and Pu in our tests, each left out of the fit of its elements' energies, it missed measured formation enthalpies by 0.04 eV per atom on average, but, partly against estimated enthalpies, it put some halides 0.05 to 0.27 too low."}, "notes": ["The values with spin–orbit coupling rest on a further run, with no atom moved and the spins started along c. All the others leave it out.", "The hull is built from a list of measured and predicted phases of these elements, in the same method. Most of those were relaxed by a learned potential and then loosely by DFT, which in a few left the potential's cell as it was.", "The energies of the metals with a U, and of O₂, F₂ and Cl₂, each have a shift that is fitted to measured formation enthalpies.", "A label such as O1 counts that element's sites, in the structure's order.", "The formation energy is relative to hcp Cd, Fe's fitted energy, Np's fitted energy and O₂'s fitted energy.", "Our list of phases has no other structure of this formula, so none was compared.", "The moments on neptunium are the spins alone, without the orbital moment, which opposes the spin and is usually as large or larger. The real moments on neptunium, and their order, may be quite different, or they may vanish.", "Neptunium has no stable isotope, so this crystal is radioactive.", "The formation energy isn't corrected for spin–orbit coupling.", "In our tests on oxides, the gap in r²SCAN with a U missed measured ones by 0.5 eV on average, and was about as often too wide as too narrow.", "r²SCAN+U can choose the wrong magnetic order, or give one to a crystal that really has none."], "caution": "Some of these results are doubtful; see the notes after them.", "structure": {"cell": {"a": 5.522, "b": 5.574, "c": 5.765, "alpha": 90.91, "beta": 118.42, "gamma": 119.05}, "sites": [["Cd", "2i", 0.4599, 0.7339, 0.1825], ["Fe", "1a", 0, 0, 0], ["Np", "1g", 0, 0.5, 0.5], ["O", "2i", 0.1026, 0.7352, 0.25], ["O", "2i", 0.1212, 0.8608, 0.7678], ["O", "2i", 0.4885, 0.6301, 0.7573]], "relaxed_in": "r²SCAN+U (U = 2.5 eV on Fe and 1 eV on Np)", "before_relaxation": {"source": "a calculated one from the Alexandria database", "space_group": "P-1", "cell": {"a": 5.6, "b": 5.64, "c": 5.841, "alpha": 90.82, "beta": 118.46, "gamma": 119.17}, "sites": [["Cd", "2i", 0.4574, 0.7321, 0.1802], ["Fe", "1a", 0, 0, 0], ["Np", "1g", 0, 0.5, 0.5], ["O", "2i", 0.1022, 0.7334, 0.2508], ["O", "2i", 0.1206, 0.8586, 0.7638], ["O", "2i", 0.4854, 0.6292, 0.7549]]}}, "values": {"formation_energy_eV_per_atom": -2.003, "energy_above_hull_meV_per_atom": 97, "band_gap_eV": 0.77, "gap_is_direct": false, "least_direct_gap_eV": 1.28, "density_g_per_cm3": 7.89, "volume_Å3_per_atom": 12.92, "magnetic_order": "ferromagnetic", "kind_of_order_is_decided_in_this_method": true, "net_moment_μB_per_formula_unit": 5.0, "band_gap_with_spin_orbit_eV": 0.7, "dimensions_of_bonding": 3, "is_polar": false, "nearest_neighbours_Å": {"Fe–O": 2.04, "Np–O": 2.06, "Cd–O": 2.19}, "neighbours": {"Cd": "6 O (3 at 2.19 and 3 at 2.60 to 2.69 Å)", "Fe": "6 O (2 at 2.04 and 4 at 2.16 Å) [FeO₆ octahedron, angles 86 to 94°]", "Np": "6 O (4 at 2.06 and 2 at 2.12 Å) [NpO₆ octahedron]", "O1": "1 Np at 2.06 Å, 1 Fe at 2.16 Å and 2 Cd at 2.19 and 2.69 Å", "O2": "1 Fe at 2.04 Å, 1 Np at 2.12 Å and 2 Cd at 2.19 and 2.61 Å", "O3": "1 Np at 2.06 Å, 1 Fe at 2.16 Å and 2 Cd at 2.19 and 2.60 Å"}, "shortest_distances_of_other_pairs_Å": {"Cd–Np": 3.28, "Cd–Fe": 3.31, "Cd–Cd": 3.64, "Fe–Np": 3.98}, "lowest_mixture_of_other_formulas": [{"formula": "Cd3NpO6", "space_group": "P2_1/c", "share_of_atoms": 0.5, "formation_energy_eV_per_atom": -1.984, "structure_is_by_analogy": true}, {"formula": "Fe2O3", "space_group": "R-3c", "share_of_atoms": 0.25, "formation_energy_eV_per_atom": -1.703, "structure_is_from": "the Materials Project"}, {"formula": "NpO2", "space_group": "Fm-3m", "share_of_atoms": 0.15, "formation_energy_eV_per_atom": -3.662, "structure_is_from": "the Materials Project"}, {"formula": "CdO", "space_group": "Fm-3m", "share_of_atoms": 0.1, "formation_energy_eV_per_atom": -1.331, "structure_is_from": "the Materials Project"}], "energy_above_that_mixture_meV_per_atom": 97}, "notes_on_the_results": {"notes": ["DFT reaches this structure both by itself and after a learned potential has taken the relaxation's first steps. No distortion of lower symmetry was looked for, except any that an order of spins or orbitals brings, so the crystal may be unstable against one.", "Through its 6 O, Cd shares a face with 1 Np, edges with 3 Cd and 3 Fe, and corners with 3 Np. Through its 6 O, Fe shares edges with 6 Cd, and corners with 6 Np. Through its 6 O, Np shares faces with 2 Cd, and corners with 6 Cd and 6 Fe.", "Occupations of the d and f shells' natural orbitals, out of 1 for each spin, with U = 2.5 eV on Fe and 1 eV on Np: Fe, majority 1.00 × 2, 0.99, 0.97 × 2 and minority 0.97, 0.14, 0.08, 0.04 × 2; Np, majority 1.00, 0.41 × 2, 0.36, 0.15, 0.14, 0.13 and minority 0.26, 0.25, 0.21, 0.14, 0.13, 0.10, 0.00. These 5f orbitals are found without spin–orbit coupling, which would mix them, so the real states are combinations of them.", "The electrons with a U may settle in several states, and this is the lowest that a search found in this cell. An order of f orbitals can distort a crystal far more here than it really does.", "The band gap runs from the top of the valence bands at the zone-boundary point k = (0.5, 0, 0) in the minority spin to the bottom of the conduction bands at the zone-boundary point k = (0, 0, 0.5) in the other. The least direct gap within one spin lies at the zone-boundary point k = (0.5, 0, 0). Here k is in the reciprocal axes of the conventional cell."]}, "run_times": {"relaxation_and_ground_state": ["The learned potential PET-OMat, first guess at the structure, which DFT may not use (10 atoms): 8 s on 4 vCPUs (AMD EPYC).", "r²SCAN+U single point, 14 runs (10 atoms): from 31 s (48 k-points, spin-polarised, light settings) to 4.0 min (120 k-points, spin-polarised, light settings) on 4 vCPUs (Intel Xeon), summing to 19 min.", "r²SCAN+U single point, 21 runs (spin-polarised): from 10 s (20 atoms, 45 k-points, light settings) to 3.9 min (40 atoms, 80 k-points) on 16 vCPUs, summing to 17 min.", "r²SCAN+U search for the lowest filling of the orbitals, 3 runs (10 atoms, 3×3×3 k-mesh, spin-polarised, light settings): 33 s to 4.2 min each on 4 vCPUs (Intel Xeon), summing to 8.7 min.", "r²SCAN+U relaxation, 5 runs (spin-polarised): from 85 s (10 atoms, 4×4×4 k-mesh, 5 steps) to 10 min (20 atoms, 160 k-points, 5 steps) on 16 vCPUs (Intel Xeon), summing to 22 min.", "r²SCAN+U single point with band energies, 4 runs (10 atoms, spin-polarised): from 35 s (5×5×5 k-mesh, bands at 21 k-points) to 66 s (320 k-points, bands at 487 k-points) on 16 vCPUs (Intel Xeon), summing to 3.7 min.", "r²SCAN+U+SOC single point with band energies (10 atoms, 5×5×5 k-mesh, bands at 21 k-points): 2.9 min on 16 vCPUs (Intel Xeon).", "Together these used 14 vCPU-hours."]}}